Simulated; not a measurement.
{"formula": "Ti5NbCo6", "space_group": "Immm", "property": "magnetocrystalline anisotropy and orbital moments", "method": {"name": "r²SCAN with spin–orbit coupling, in the projected form, by second variation, summed by tetrahedra, without the spins' canting", "program": "dft", "known_error": "On 20 ferromagnetic metals in our tests, given their measured structures and orders, it had the measured easy direction for 16 and the anisotropy constant within a factor of two for 10, but another order can reverse its sign. r²SCAN has no unique form for spins that can tilt. On 60 random magnets with small cells, in the DFT code but with smearing, older PAW data and coarser k-meshes, the spin–orbit part in its multicollinear form, which we trust less, differed from the projected form's by a median of 21%, and had the other sign for 6."}, "notes": ["The anisotropy field is 2K/M, the magnetic hardness is √(K/μ₀M²), and the bound on the energy product is for a coercivity as large as that field.", "The anisotropy is for 0 K, and includes the dipolar energy. We haven't tested the orbital moments against measurements.", "An element's sites are numbered as they come in the structure.", "The remaining notes are on the crystal's structure and ground state.", "r²SCAN puts the magnetic metals Cr, Fe and Co too low in energy beside many of their compounds, so one that has been made can seem unstable, most of all where that element is among its competing phases.", "r²SCAN can give a metal moments that are too large, or that the real one lacks, and can choose the wrong order."], "values": {"anisotropy_constant_MJ_per_m3": 0.052, "anisotropy_energy_meV_per_magnetic_atom": 0.0088, "easy_axis": "c", "hard_axis": "b", "direction_is_clear_of_the_k_point_error": true, "anisotropy_field_T": 0.28, "magnetic_hardness_parameter": 0.55, "bound_on_the_energy_product_kJ_per_m3": 44, "spin_magnetisation_T": 0.47, "orbital_moments_μB": {"spins along c": {"Ti1": -0.016, "Ti2": -0.012, "Ti3": -0.009, "Nb": -0.016, "Co1": 0.049, "Co2": 0.043}, "spins along a": {"Ti1": -0.014, "Ti2": -0.013, "Ti3": -0.008, "Nb": -0.012, "Co1": 0.044, "Co2": 0.046}}}, "structure": {"cell": {"a": 4.242, "b": 6.022, "c": 12.732}, "sites": [["Ti", "2a", 0, 0, 0], ["Ti", "4i", 0, 0, 0.3337], ["Ti", "4j", 0.5, 0, 0.1673], ["Nb", "2d", 0.5, 0, 0.5], ["Co", "4h", 0, 0.2575, 0.5], ["Co", "8l", 0, 0.2467, 0.1686]], "relaxed_in": "r²SCAN", "starting_structure": "a calculated one from the Alexandria database"}, "ground_state": {"method": "r²SCAN", "program": "dft", "energy_above_hull_meV_per_atom": 11, "magnetic_order": "ferromagnetic"}, "notes_on_the_results": {"notes": ["Spin–orbit coupling is added to the collinear state by second variation. In r²SCAN the spin moments within atomic spheres are Ti1 −0.22, Ti2 −0.17, Ti3 −0.28, Nb 0.19, Co1 1.48, Co2 1.44 μB.", "The easiest direction is c. Spins along a cost 0.0088 meV per magnetic atom more, and along b, the hardest, 0.0107. The barrier between the first two is K = 0.052 MJ/m³, to within about 0.007 from the k-points and how they are summed.", "In meV per magnetic atom, the energy along a less that along c is made of +0.0070 from spin–orbit coupling in second variation with smearing, +0.0020 from removing the smearing and −0.0001 from the dipolar fields between the atoms (without a sample's shape). Half the change in each element's spin–orbit energy is Ti −0.0014, Nb +0.0107, Co −0.0024. That splits what two elements cause together equally between them, and would add up to the first part if second order were exact.", "Orbital moments are means over a site's atoms, projected on orthogonalised (Löwdin) atomic orbitals, in second variation, and positive where parallel to the atom's spin.", "The dipolar part is summed over the spin density of the run without spin–orbit coupling. It leaves out each atom's field on itself, taking an atom to be all the points that lie nearest to it.", "In its projected form, r²SCAN sees the spin density only along the direction that is being tested, so a tilt of the spins away from that direction has no exchange field. Symmetry lets the spins cant when they lie along some of these directions. The projected form leaves out the energy of that canting, which can exceed the whole anisotropy, and reverse its sign.", "The finest k-mesh has 1,944 points. The directions' energies are summed on it by tetrahedra, which have no smearing but converge more slowly with the k-mesh. The density, the spin and orbital moments and the elements' shares have a Gaussian smearing of 0.1 eV. The PAW data and the cutoff, of 561 eV, are the defaults of the DFT code."]}, "run_times": {"this_property": ["r²SCAN single point (12 atoms, 243 k-points, spin-polarised): 75 s on 4 vCPUs (Intel Xeon).", "NumPy and SciPy, dipolar sum over the spin density: 13 s on 4 vCPUs (Intel Xeon).", "r²SCAN single point with force-theorem magnetic anisotropy, continued from the converged state (12 atoms, 243 k-points, 1,944-point k-mesh for the non-self-consistent bands, spin-polarised): 14 min on 4 vCPUs (Intel Xeon).", "Together these used 63 vCPU-minutes."]}}